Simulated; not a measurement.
{"formula": "Na3Ce3GeS8", "space_group": "R-3m", "property": "magnetic ground state among collinear orders", "method": {"name": "r²SCAN+rVV10", "program": "dft", "known_error": "On compounds of Ce, Yb and the actinides in our tests, it told rightly whether a magnet has a net moment or is an antiferromagnet in 29 of 41, and gave moments to 30 of 43 that have no magnetic order. Its competing phases and elements may have used any of our builds. Put on one zero, their energies agreed within 0.13 meV per atom in nine of ten, but about one magnetic run in fifty ended in another state."}, "notes": ["The moments are spins alone, and a site's is that within a sphere whose radius is about 0.4 of its atom's shortest bond.", "The polarisation is averaged over about 0.1 eV.", "r²SCAN leaves the 4f electron of trivalent Ce at the Fermi level, which can make an insulator a metal. A partly filled 4f shell has several states in r²SCAN, and a calculation can end in one that is up to 0.1 eV per atom above the lowest.", "r²SCAN+rVV10 can give a metal moments that are too large, or that the real one lacks, and can choose the wrong order.", "The moment on Ce is the spin alone, without the orbital moment, which opposes the spin and is usually larger."], "caution": "Some of these results are doubtful; see the notes after them.", "structure": {"cell": {"a": 8.084, "c": 19.324}, "sites": [["Na", "9d", 0.5, 0, 0.5], ["Ce", "9e", 0.5, 0, 0], ["Ge", "3a", 0, 0, 0], ["S", "6c", 0, 0, 0.2534], ["S", "18h", 0.1637, 0.8363, 0.0732]], "relaxed_in": "r²SCAN+rVV10", "starting_structure": "a calculated one from the Alexandria database"}, "values": {"magnetic_order": "ferromagnetic", "kind_of_order_is_decided_in_this_method": false, "net_moment_μB_per_formula_unit": 1.01, "magnetisation_T": 0.032, "site_moments_μB": {"Ce": 0.4}, "spin_polarisation_at_fermi_level_percent": 90, "list_of_orders": [{"order": "spins opposed in none of the Ce–Ce pairs at 4.04 Å, all at 6.85 Å and none at 7.00 Å", "energy_meV_per_magnetic_atom": 0.0}, {"order": "parallel spins", "energy_meV_per_magnetic_atom": 0}, {"order": "spins opposed in 2/3 of the Ce–Ce pairs at 4.04 Å, 1/3 at 6.85 Å and 2/3 at 7.00 Å", "energy_meV_per_magnetic_atom": 4.3}, {"order": "spins opposed in 2/3 of the Ce–Ce pairs at 4.04 Å, 2/3 at 6.85 Å and 2/3 at 7.00 Å", "energy_meV_per_magnetic_atom": 4.4}]}, "ground_state": {"method": "r²SCAN+rVV10", "program": "dft", "energy_above_hull_meV_per_atom": 104}, "notes_on_the_results": {"notes": ["By their coarse meshes of k-points, the list's energies can be several meV off.", "The magnetic order is undecided, since the lowest states are too close to rank with confidence. One of them has opposed spins and no net moment, and the values are for another.", "This is the lowest state found from seven collinear starts. The list's distances and energies, per Ce, are from rougher runs with fewer k-points, on the structure relaxed from parallel spins. With the full k-points, and relaxed only where that promised a gain, the best other state lies within 0.1 meV per Ce of it. The list leaves out further states, from +4.4 up.", "The ground state's Fermi level lies less than 0.1 eV below a gap of about 0.3 eV, with 2 holes between them for every 15 atoms. The minority spin has a gap of 0.77 eV, with the Fermi level within 0.05 eV of its lower edge."]}}